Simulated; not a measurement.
{"formula": "BaTaSe3", "space_group": "P6_3/mmc", "property": "surface energy and work function", "of": {"face": "(1 0 -1 0)", "termination": "Se, with Ba at 0.09 Å beneath it as cut"}, "method": {"name": "r²SCAN+rVV10 on a slab", "program": "dft", "known_error": "In our r²SCAN tests, work functions were 0.2 eV too low on average and up to 0.7 (37 faces of 16 crystals), and five elements' mean surface energies within 21% of measurement; compounds' are untested."}, "notes": ["The surface stress is rough: in our test on one face of a metal, it went from 0.8 to 1.9 N/m with the mesh and the thickness.", "The cut breaks 19.1 Ba–Se (3.54 to 3.59 Å) bonds per nm², for the two new faces together.", "The slab is bare and stoichiometric. A learned potential (PET-OMat) chose its cut and starting positions, from which r²SCAN+rVV10 relaxed it. A reconstruction may have been missed, and no other thickness was tried.", "The values leave out spin–orbit coupling."], "caution": "Some of these results are doubtful; see the notes after them.", "structure": {"cell": {"a": 7.178, "c": 5.85}, "sites": [["Ba", "2c", "1/3", "2/3", 0.25], ["Ta", "2a", 0, 0, 0], ["Se", "6h", 0.8265, 0.653, 0.25]], "relaxed_in": "r²SCAN+rVV10", "starting_structure": "a calculated one from the Materials Project", "slab": {"atoms": 30, "thickness_A": 18.6, "surface_cell": {"a": 5.85, "b": 7.18, "gamma": 90.0}}}, "values": {"surface_energy_J_per_m2": 0.38, "work_function_eV": 3.23, "tensile_surface_stress_averaged_over_directions_N_per_m": -0.1, "outer_atoms_move_out_from_slab_middle_A": {"Se": 0.02}}, "ground_state": {"method": "r²SCAN+rVV10", "program": "dft", "energy_above_hull_meV_per_atom": 0, "magnetic_order": "none"}, "notes_on_the_results": {"notes": ["The atoms of so soft a crystal can stay where the learned potential left them, with forces under the limit, so the outer atoms' moves are unsure."]}, "run_times": {"this_property": ["The learned potential PET-OMat, first guess at the structure, which DFT may not use (10 atoms): 9 s on 4 vCPUs (Intel Xeon).", "The learned potential PET-OMat, screening and relaxations of candidate slabs, 3 runs (at most 112 atoms): from 49 s (1 face) to 3.6 min (12 faces) on 16 vCPUs, summing to 5.7 min.", "r²SCAN+rVV10 relaxation in a fixed cell, 3 runs (cell with vacuum): from 39 s (30 atoms, 21 k-points, 6 steps) to 2.0 min (50 atoms, 14 k-points, 6 steps) on 16 vCPUs (AMD EPYC), summing to 3.3 min.", "r²SCAN+rVV10 single point, 6 runs: from 23 s (10 atoms, 880 k-points) to 81 s (50 atoms, 30 k-points, cell with vacuum) on 16 vCPUs, summing to 4.3 min.", "Together these used 3.6 vCPU-hours.", "These runs were for 3 cuts of its faces together."]}}